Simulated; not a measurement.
{"formula": "FeAs4", "space_group": "C222_1", "property": "relaxed structure and formation energy", "method": {"name": "r²SCAN", "program": "dft", "known_error": "On compounds other than oxides and halides in our tests, it missed measured formation enthalpies by 0.06 eV per atom and volumes by 1.6% on average. Its competing phases and elements may have used any of our builds. Put on one zero, their energies agreed within 0.13 meV per atom in nine of ten, but about one magnetic run in fifty ended in another state."}, "notes": ["A learned potential took the relaxation's first steps, and DFT finished it. No distortion of lower symmetry was looked for, except any that an order of spins or orbitals brings, so the crystal may be unstable against one.", "The hull is built from a list of measured and predicted phases of these elements, in the same method. Most of those were relaxed by a learned potential and then loosely by DFT, which in a few left the potential's cell as it was.", "In our tests the cohesive energies of 22 transition metals missed by 0.4 eV per atom on average, and a compound carries its elements' errors in proportion.", "A label such as As1 counts that element's sites, in the structure's order.", "r²SCAN puts the magnetic metals Cr, Fe and Co too low in energy beside many of their compounds, so one that has been made can seem unstable, most of all where that element is among its competing phases. In our tests, the formation energies of CoSb, Co₂P, Zr₂Co, HfCo₂, FeGe, FeSi and Cr₃Si lay about 0.1 to 0.2 eV per atom above measured ones, but those of Pt's alloys with Cr or Fe (CrPt₃, FePt, FePt₃ and Fe₃Pt) lay about as far below."], "caution": "Some of these results are doubtful; see the notes after them.", "values": {"formation_energy_eV_per_atom": -0.051, "energy_above_hull_meV_per_atom": 30, "cohesive_energy_eV_per_atom": 3.28, "band_gap_eV": 0.57, "gap_is_direct": false, "least_direct_gap_eV": 0.74, "density_g_per_cm3": 6.73, "volume_Å3_per_atom": 17.53, "magnetic_order": "none", "dimensions_of_bonding": 3, "is_polar": false, "nearest_neighbours_Å": {"Fe–As": 2.3}, "neighbours": {"Fe": "6 As (2 at 2.30, 2 at 2.37 and 2 at 2.43 Å) [FeAs₆ octahedron, angles 83 to 104°]", "As1": "2 Fe at 2.37 and 2.43 Å and 2 As at 2.46 and 2.59 Å", "As2": "1 Fe at 2.30 Å and 3 As (1 at 2.43, 1 at 2.45 and 1 at 2.59 Å)"}, "lowest_mixture_of_other_formulas": [{"formula": "FeAs2", "space_group": "Pnnm", "share_of_atoms": 0.6, "formation_energy_eV_per_atom": -0.134, "structure_is_from": "the Materials Project"}, {"formula": "As", "share_of_atoms": 0.4}], "energy_above_that_mixture_meV_per_atom": 30}, "structure": {"cell": {"a": 5.389, "b": 10.97, "c": 5.931}, "sites": [["Fe", "4b", 0, 0.1787, 0.25], ["As", "8c", 0.1815, 0.1881, 0.6242], ["As", "8c", 0.2189, 0.4772, 0.7022]], "relaxed_in": "r²SCAN", "before_relaxation": {"source": "a calculated one from the Alexandria database", "space_group": "C222_1", "cell": {"a": 5.448, "b": 11.053, "c": 5.961}, "sites": [["Fe", "4b", 0, 0.1803, 0.25], ["As", "8c", 0.1806, 0.1909, 0.6204], ["As", "8c", 0.2212, 0.4772, 0.7042]]}}, "notes_on_the_results": {"notes": ["With a gap as narrow as this crystal's, r²SCAN can put the wrong valley lowest, as it does in Ge.", "Through its 6 As, Fe shares corners with 4 Fe (Fe–As–Fe 127°).", "The formation energy is relative to ferromagnetic bcc Fe and black As (not its usual form).", "Another structure of this formula, one built by analogy with a form of FeP₄, in space group C2/c, lies 13 meV per atom below the crystal. That structure has a formation energy of −0.064 eV per atom and 18.1 Å³ per atom, and is listed with 20 atoms in its primitive cell. On its own mesh of k-points, that structure's gap is 0.5 eV in r²SCAN (a full calculation, which looks between those k-points, may find it up to 1 eV narrower, or closed).", "The relaxed crystal is itself among the listed phases, one built by analogy with a form of FeP₄.", "No moments survive from a start with parallel spins.", "The band gap is indirect, from a point near k = (0.44, 0.02, 0.01) to a point near k = (0, 1, 0.36). The least direct gap lies at a point near k = (0, 0.83, 0). Here k is in the reciprocal axes of the conventional cell.", "At its size, the gap in r²SCAN is typically 20 to 40% too narrow, by our tests, and can be under half the real one."]}, "run_times": {"relaxation_and_ground_state": ["The learned potential PET-OMat, first guess at the structure, which DFT may not use (10 atoms): 8 s on 4 vCPUs (AMD EPYC).", "r²SCAN single point, 3 runs (10 atoms): from 19 s (48 k-points, spin-polarised) to 24 s (288 k-points) on 4 vCPUs (AMD EPYC), summing to 62 s.", "r²SCAN relaxation (10 atoms, 120 k-points, 7 steps): 33 s on 4 vCPUs (AMD EPYC).", "r²SCAN single point with band energies (10 atoms, 144 k-points, bands at 137 k-points): 14 s on 16 vCPUs (AMD EPYC).", "r²SCAN single point with band energies, 2 runs (10 atoms, 144 k-points): 17 s (bands at 15 k-points) and 26 s (bands at 46 k-points) on 4 vCPUs (AMD EPYC).", "Together these used 13 vCPU-minutes."]}}